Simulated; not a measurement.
{"formula": "BaPaAs2", "space_group": "R-3m", "property": "relaxed structure and formation energy", "method": {"name": "r²SCAN+rVV10", "program": "dft", "known_error": "On compounds of Pa to Cm in our tests, with or without rVV10, it missed over 50 measured formation enthalpies by 0.07 to 0.08 eV per atom and 147 volumes by 2.2% on average. Its competing phases and elements may have used any of our builds. Put on one zero, their energies agreed within 0.13 meV per atom in nine of ten, but about one magnetic run in fifty ended in another state."}, "notes": ["A learned potential took the relaxation's first steps, and DFT finished it. No distortion of lower symmetry was looked for, except any that an order of spins or orbitals brings, so the crystal may be unstable against one.", "The values with spin–orbit coupling rest on a further run, with no atom moved and the spins started along c. All the others leave it out. With Pa to Cm we haven't tested the coupling's effect on the formation energy against measurement, and it can differ much between functionals and between programs.", "The hull is built from a list of measured and predicted phases of these elements, in the same method. Most of those were relaxed by a learned potential and then loosely by DFT, which in a few left the potential's cell as it was.", "In our tests the cohesive energies of Th to Cm missed by up to 1 eV per atom.", "The states at the Fermi level are averaged over about 0.1 eV.", "The formation energy is relative to bcc Ba, tetragonal Pa and grey As.", "Our list of phases has no other structure of this formula, so none was compared.", "Few compounds of Pa have been made, so a missing competing phase is likelier than usual.", "A partly filled 5f shell has several states in r²SCAN, and a calculation can end in one that is up to 0.1 eV per atom above the lowest, with another gap and another ranking of the magnetic orders. In our tests, r²SCAN's volumes for metals with moments on uranium, plutonium or americium ran from 6% too small to 15% too large.", "Protactinium has no stable isotope, so this crystal is radioactive.", "DFT can miss strong correlation in the 5f bands of protactinium, so the real states at the Fermi level may be quite different.", "r²SCAN+rVV10 can give a metal moments that are too large, or that the real one lacks, and can choose the wrong order."], "caution": "Some of these results are doubtful; see the notes after them.", "structure": {"cell": {"a": 4.315, "c": 22.348}, "sites": [["Ba", "3a", 0, 0, 0], ["Pa", "3b", 0, 0, 0.5], ["As", "6c", 0, 0, 0.2355]], "relaxed_in": "r²SCAN+rVV10", "before_relaxation": {"source": "a calculated one from the Open Quantum Materials Database", "space_group": "R-3m", "cell": {"a": 4.31, "c": 22.425}, "sites": [["Ba", "3a", 0, 0, 0], ["Pa", "3b", 0, 0, 0.5], ["As", "6c", 0, 0, 0.234]]}}, "values": {"formation_energy_eV_per_atom": -1.33, "energy_above_hull_meV_per_atom": 1, "cohesive_energy_eV_per_atom": 5.13, "band_gap_eV": 0.0, "states_at_fermi_level_per_eV_per_atom": 0.66, "unenhanced_sommerfeld_coefficient_mJ_per_K2_per_mol_of_atoms": 1.56, "density_g_per_cm3": 7.16, "volume_Å3_per_atom": 30.03, "magnetic_order": "ferromagnetic", "kind_of_order_is_decided_in_this_method": false, "net_moment_μB_per_formula_unit": 0.86, "formation_energy_with_spin_orbit_eV_per_atom": -1.343, "band_gap_with_spin_orbit_eV": 0.0, "states_at_fermi_level_with_spin_orbit_per_eV_per_atom": 0.85, "dimensions_of_bonding": 3, "is_polar": false, "nearest_neighbours_Å": {"Pa–As": 2.93, "Ba–As": 3.31}, "neighbours": {"Ba": "6 As at 3.31 Å [BaAs₆ octahedron, angles 81 to 99°]", "Pa": "6 As at 2.93 Å [PaAs₆ octahedron, angles 85 to 95°]", "As": "3 Pa at 2.93 Å and 3 Ba at 3.31 Å"}, "lowest_mixture_of_other_formulas": [{"formula": "Ba2PaAs3", "space_group": "C2/m", "share_of_atoms": 0.75, "formation_energy_eV_per_atom": -1.376, "structure_is_from": "Alexandria"}, {"formula": "PaAs", "space_group": "Fm-3m", "share_of_atoms": 0.25, "formation_energy_eV_per_atom": -1.193, "structure_is_from": "the Materials Project"}], "energy_above_that_mixture_meV_per_atom": 1}, "notes_on_the_results": {"notes": ["Through its 6 As, Ba shares edges with 6 Ba and 6 Pa, and corners with 6 Pa. Through its 6 As, Pa shares edges with 6 Ba and 6 Pa, and corners with 6 Ba.", "The moments on protactinium are the spins alone, without the orbital moment, which opposes the spin and is usually as large or larger. The real moments on protactinium, and their order, may be quite different, and in many such metals they vanish.", "The magnetic order is undecided, since the lowest states are too close to rank with confidence.", "Spin–orbit coupling's change in the states at the Fermi level is so large that it may come from a sharp peak in the density of states, and is then unreliable."]}, "run_times": {"relaxation_and_ground_state": ["The learned potential PET-MAD, first guess at the structure, which DFT may not use (4 atoms): 14 s on 4 vCPUs (AMD EPYC).", "r²SCAN+rVV10 single point, 5 runs: from 7 s (4 atoms, 400 k-points, light settings) to 14 s (8 atoms, 200 k-points, spin-polarised, light settings) on 4 vCPUs (Intel Xeon), summing to 51 s.", "r²SCAN+rVV10 single point, 5 runs (spin-polarised): from 12 s (8 atoms, 200 k-points, light settings) to 32 s (8 atoms, 1,024 k-points) on 16 vCPUs (Intel Xeon), summing to 1.8 min.", "r²SCAN+rVV10 relaxation, 2 runs (4 atoms, spin-polarised): 8 s (392 k-points, 5 steps) and 29 s (2,048 k-points, 3 steps) on 16 vCPUs (Intel Xeon).", "r²SCAN+rVV10 single point with band energies (4 atoms, 2,048 k-points, bands at 229 k-points, spin-polarised): 25 s on 16 vCPUs (Intel Xeon).", "r²SCAN+rVV10 single point with density of states (4 atoms, 1,323 k-points, spin-polarised): 16 s on 16 vCPUs (Intel Xeon).", "r²SCAN+rVV10+SOC single point with density of states (4 atoms, 1,323 k-points): 30 s on 16 vCPUs (Intel Xeon).", "Together these used 61 vCPU-minutes."]}}